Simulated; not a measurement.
{"formula": "V4W3Rh", "space_group": "Pmmm", "property": "relaxed structure and formation energy", "method": {"name": "r²SCAN", "program": "dft", "known_error": "On alloys and other crystals with few anions or none in our tests, it missed measured formation enthalpies by 0.05 eV per atom and volumes by 1.5% on average. Its competing phases and elements may have used any of our builds. Put on one zero, their energies agreed within 0.13 meV per atom in nine of ten, but about one magnetic run in fifty ended in another state."}, "notes": ["A learned potential took the relaxation's first steps, and DFT finished it. No distortion of lower symmetry was looked for, except any that an order of spins or orbitals brings, so the crystal may be unstable against one.", "The values with spin–orbit coupling rest on a further run, with no atom moved. All the others leave it out.", "The hull is built from a list of measured and predicted phases of these elements, in the same method. Most of those were relaxed by a learned potential and then loosely by DFT, which in a few left the potential's cell as it was.", "In our tests the cohesive energies of 22 transition metals missed by 0.4 eV per atom on average, and a compound carries its elements' errors in proportion.", "The states at the Fermi level are averaged over about 0.1 eV.", "A label such as V1 counts that element's sites, in the structure's order.", "The formation energy is relative to bcc V, bcc W and fcc Rh.", "Our list of phases has no other structure of this formula, so none was compared."], "values": {"formation_energy_eV_per_atom": -0.178, "energy_above_hull_meV_per_atom": 51, "cohesive_energy_eV_per_atom": 6.18, "band_gap_eV": 0.0, "states_at_fermi_level_per_eV_per_atom": 0.63, "unenhanced_sommerfeld_coefficient_mJ_per_K2_per_mol_of_atoms": 1.49, "density_g_per_cm3": 12.55, "volume_Å3_per_atom": 14.19, "magnetic_order": "none", "formation_energy_with_spin_orbit_eV_per_atom": -0.169, "band_gap_with_spin_orbit_eV": 0.0, "states_at_fermi_level_with_spin_orbit_per_eV_per_atom": 0.63, "dimensions_of_bonding": 3, "is_polar": false, "nearest_neighbours_Å": {"V–W": 2.61, "V–Rh": 2.64}, "neighbours": {"V1": "8 W (4 at 2.65 and 4 at 2.67 Å) and 6 V at 3.05 Å", "V2": "4 W at 2.61 Å, 4 Rh at 2.65 Å and 6 V at 3.05 Å", "V3": "6 W (2 at 2.64 and 4 at 2.65 Å), 2 Rh at 2.64 Å and 6 V at 3.05 Å", "W1": "8 V (4 at 2.64 and 4 at 2.65 Å) and 6 W (2 at 3.05 and 4 at 3.08 Å)", "W2": "8 V (2 at 2.61, 4 at 2.65 and 2 at 2.67 Å), 2 Rh at 3.02 Å and 4 W (2 at 3.05 and 2 at 3.08 Å)", "Rh": "8 V (4 at 2.64 and 4 at 2.65 Å), 4 W at 3.02 Å and 2 Rh at 3.05 Å"}, "lowest_mixture_of_other_formulas": [{"formula": "V3Rh", "space_group": "Pm-3n", "share_of_atoms": 0.5, "formation_energy_eV_per_atom": -0.365, "structure_is_from": "the Materials Project"}, {"formula": "VW3", "space_group": "Fm-3m", "share_of_atoms": 0.5, "formation_energy_eV_per_atom": -0.092, "structure_is_from": "the Materials Project"}], "energy_above_that_mixture_meV_per_atom": 51}, "structure": {"cell": {"a": 3.053, "b": 4.324, "c": 8.602}, "sites": [["V", "1a", 0, 0, 0], ["V", "1c", 0, 0, 0.5], ["V", "2r", 0, 0.5, 0.2499], ["W", "1f", 0.5, 0.5, 0], ["W", "2s", 0.5, 0, 0.2543], ["Rh", "1h", 0.5, 0.5, 0.5]], "relaxed_in": "r²SCAN", "before_relaxation": {"source": "a calculated one from the Alexandria database", "space_group": "Pmmm", "cell": {"a": 3.073, "b": 4.353, "c": 8.649}, "sites": [["V", "1a", 0, 0, 0], ["V", "1c", 0, 0, 0.5], ["V", "2r", 0, 0.5, 0.2493], ["W", "1f", 0.5, 0.5, 0], ["W", "2s", 0.5, 0, 0.2543], ["Rh", "1h", 0.5, 0.5, 0.5]]}}, "notes_on_the_results": {"notes": ["No lower state came from starting with parallel or opposed spins."]}, "run_times": {"relaxation_and_ground_state": ["The learned potential PET-OMat, first guess at the structure, which DFT may not use (8 atoms): 10 s on 4 vCPUs (Intel Xeon).", "r²SCAN single point, 15 runs: from 9 s (8 atoms, 256 k-points, light settings) to 42 s (16 atoms, 128 k-points, spin-polarised, light settings) on 4 vCPUs, summing to 5.0 min.", "r²SCAN single point, 3 runs (16 atoms, spin-polarised, light settings): from 9 s (144 k-points) to 11 s (140 k-points) on 16 vCPUs (AMD EPYC), summing to 31 s.", "r²SCAN relaxation, 2 runs (8 atoms): 8 s (324 k-points, 5 steps) and 12 s (704 k-points, 4 steps) on 16 vCPUs (AMD EPYC).", "r²SCAN single point with band energies (8 atoms, 420 k-points, bands at 336 k-points): 10 s on 16 vCPUs (AMD EPYC).", "r²SCAN single point with density of states (8 atoms, 216 k-points, 1,728-point k-mesh for the density of states): 8 s on 16 vCPUs (AMD EPYC).", "r²SCAN+SOC single point with density of states (8 atoms, 216 k-points, 1,728-point k-mesh for the density of states): 28 s on 16 vCPUs (AMD EPYC).", "Together these used 46 vCPU-minutes."]}}